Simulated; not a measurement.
{"formula": "Sr2In3Sn2", "space_group": "C2/m", "property": "plasma frequency and Fermi velocity", "method": {"name": "r²SCAN", "program": "The DFT code and BoltzTraP2 26.3.1", "known_error": "In our tests on 28 metals, its plasma frequencies missed the measured ones by 13% in the median and were mostly too high, most of all in the magnets Fe and FeSn, at 1.7 and 2.6 times the measured."}, "notes": ["The sums over the Fermi surface are at 300 K, without spin–orbit coupling. The plasma frequency is Drude's, unscreened. All electrons are taken to have one mean free path λ, which isn't calculated. Correlations that make electrons heavier are left out.", "The remaining notes are on the crystal's structure and ground state.", "r²SCAN puts grey tin, the reference for Sn, about 0.1 eV per atom too far below white tin, the metal (against the real difference in Mehl et al., arXiv:2010.07168). So a metal's formation energy can be about 0.1 eV too high for each Sn atom, as our fit to measured intermetallics also finds, with a wide scatter. That changes its energy above the hull only where elemental Sn is a competing phase."], "caution": "Some of these results are doubtful; see the notes after them.", "values": {"plasma_frequency_eV": 3.63, "rms_fermi_velocity_1e5_m_per_s": 7.39, "resistivity_times_mean_free_path_1e-16_ohm_m2": 29.0, "lowest_plasma_frequency_eV": 2.19, "highest_plasma_frequency_eV": 4.42, "resistivity_times_mean_free_path_along_best_axis_1e-16_ohm_m2": 20.9, "resistivity_times_mean_free_path_along_worst_axis_1e-16_ohm_m2": 72.1}, "structure": {"cell": {"a": 11.972, "b": 4.688, "c": 7.863, "beta": 107.71}, "sites": [["Sr", "4i", 0.3629, 0, 0.2169], ["In", "2a", 0, 0, 0], ["In", "4i", 0.1028, 0, 0.4313], ["Sn", "4i", 0.3355, 0, 0.7502]], "relaxed_in": "r²SCAN", "starting_structure": "a calculated one from the Alexandria database"}, "ground_state": {"method": "r²SCAN", "program": "dft", "energy_above_hull_meV_per_atom": 43, "magnetic_order": "none"}, "notes_on_the_results": {"notes": ["The plasma frequency is 4.42 eV at 13° from [101], 3.90 along b and 2.19 at 11° from [10−1], with a root mean square of 3.63. On their own k-mesh, these sums have 0.28 states per eV and atom at the Fermi level.", "The resistivity times λ is 20.9 × 10⁻¹⁶ Ω m² at 14° from [101], 24.0 along b and 72.1 at 11° from [10−1], with a harmonic mean of 29.0.", "A check of the slopes at some points suggests that the interpolation makes the plasma frequency about 3% too low."]}, "run_times": {"this_property": ["r²SCAN single point with band energies, 15 runs (7 atoms, 240 k-points): from 12 s (bands at 113 k-points) to 67 s (bands at 3,163 k-points) on 16 vCPUs (AMD EPYC), summing to 7.9 min.", "BoltzTraP2, band interpolation and Boltzmann transport, 4 runs (7 atoms, 5 bands): from 5 s (113 irreducible k-points) to 18 s (1,969 irreducible k-points) on 4 vCPUs (AMD EPYC), summing to 36 s.", "BoltzTraP2, band interpolation and Boltzmann transport, 2 runs (7 atoms, 5 bands): 2.5 min (5,891 irreducible k-points) and 7.1 min (12,650 irreducible k-points) on 32 vCPUs (AMD EPYC).", "Together these used 7.3 vCPU-hours."]}}